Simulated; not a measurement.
{"formula": "Sc6Ga2Sn", "space_group": "Immm", "property": "magnetic ground state among collinear orders", "method": {"name": "r²SCAN", "program": "dft", "known_error": "On metals with no moment on V to Ni or in an f shell in our tests, it told rightly whether a magnet has a net moment or is an antiferromagnet in 4 of 7, gave moments to 7 of 18 that have no magnetic order, and made weak magnets' moments several times too large. Its competing phases and elements may have used any of our builds. Put on one zero, their energies agreed within 0.13 meV per atom in nine of ten, but about one magnetic run in fifty ended in another state."}, "notes": ["The moments are spins alone, and a site's is that within a sphere whose radius is about 0.4 of its atom's shortest bond.", "A label such as Sc1 counts that element's sites, in the structure's order.", "The values with spin–orbit coupling rest on a further run, with no atom moved and the spins started along c. All the others leave it out.", "The polarisation is averaged over about 0.1 eV."], "caution": "Some of these results are doubtful; see the notes after them.", "values": {"magnetic_order": "ferromagnetic", "kind_of_order_is_decided_in_this_method": true, "net_moment_μB_per_formula_unit": 1.73, "magnetisation_T": 0.1, "site_moments_μB": {"Sc1": 0.15, "Sc2": 0.18, "Sc3": 0.15, "Sn1": -0.03, "Sn2": -0.08}, "spin_polarisation_at_fermi_level_percent": 53, "with_spin_orbit": {"sizes_of_spin_moments_μB": {"Sc": 0.16}, "net_spin_moment_μB_per_formula_unit": 1.69}, "without_it_on_the_same_k_points": {"sizes_of_spin_moments_μB": {"Sc": 0.16}, "net_spin_moment_μB_per_formula_unit": 1.69}, "list_of_orders": [{"order": "parallel spins (0.2 μB on only half of the Sc)", "energy_meV_per_magnetic_atom": 0}, {"order": "no moments", "energy_meV_per_magnetic_atom": 8.5}]}, "structure": {"cell": {"a": 8.89, "b": 8.932, "c": 10.025}, "sites": [["Sc", "8l", 0, 0.2025, 0.1792], ["Sc", "8m", 0.2961, 0, 0.2441], ["Sc", "8n", 0.3109, 0.282, 0], ["Ga", "4e", 0.1515, 0, 0], ["Ga", "4i", 0, 0, 0.3771], ["Sn", "2b", 0, 0.5, 0.5], ["Sn", "2d", 0.5, 0, 0.5]], "relaxed_in": "r²SCAN", "starting_structure": "a calculated one from the Alexandria database"}, "ground_state": {"method": "r²SCAN", "program": "dft", "energy_above_hull_meV_per_atom": 42}, "notes_on_the_results": {"notes": ["By their coarse meshes of k-points, the list's energies can be several meV off.", "DFT often gives a metal weak moments that the real one lacks, so this one's may not be real.", "This is the lowest state found from seven collinear starts. The list's distances and energies, per Sc, are from rougher runs with fewer k-points, on the structure relaxed from parallel spins. With the two compared states relaxed and with the full k-points, the best other state lies 6.3 meV per Sc higher."]}}